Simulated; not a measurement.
{"formula": "C16H20S2Si2", "space_group": "P2_1/c", "property": "relaxed structure and formation energy", "method": {"name": "r²SCAN+rVV10", "program": "dft", "known_error": "On molecular and organic crystals with hydrogen in our tests, none with a Hubbard U, it put 14 formation energies 0.1 eV per atom below their measured enthalpies, and made volumes 5% too small, on average. Its competing phases and elements may have used any of our builds. Put on one zero, their energies agreed within 0.13 meV per atom in nine of ten, but about one magnetic run in fifty ended in another state."}, "notes": ["The hull is built from a list of measured and predicted phases of these elements, in the same method. Most of those were relaxed by a learned potential and then loosely by DFT, which in a few left the potential's cell as it was.", "The formation energy leaves out zero-point energy, which matters with so much hydrogen.", "The cohesive energy is relative to free atoms, and not to free molecules.", "An organic compound can lie far above the hull and still keep, since its bonds change only over high barriers.", "The groups are judged by their atoms' distances, and leave out bonds to metals.", "A label such as C1 counts that element's sites, in the structure's order.", "Our list of phases has no other structure of this formula, so none was compared.", "In a crystal of molecules, the gap in r²SCAN+rVV10 was typically 35 to 45% narrower than by G₀W₀ in our tests."], "structure": {"cell": {"a": 15.311, "b": 5.495, "c": 10.601, "beta": 108.67}, "sites": [["Si", "4e", 0.1726, 0.0587, 0.1925], ["C", "4e", 0.093, 0.2213, 0.0454], ["C", "4e", 0.1079, 0.6555, 0.767], ["C", "4e", 0.2401, 0.2164, 0.8173], ["C", "4e", 0.2555, 0.6144, 0.6359], ["C", "4e", 0.316, 0.711, 0.6017], ["C", "4e", 0.3857, 0.6791, 0.0632], ["C", "4e", 0.4219, 0.7435, 0.4662], ["C", "4e", 0.4913, 0.5985, 0.9556], ["H", "4e", 0.0348, 0.2007, 0.57], ["H", "4e", 0.0498, 0.56, 0.7833], ["H", "4e", 0.0652, 0.1001, 0.9604], ["H", "4e", 0.081, 0.6899, 0.2014], ["H", "4e", 0.1294, 0.13, 0.5151], ["H", "4e", 0.1521, 0.7246, 0.8629], ["H", "4e", 0.1978, 0.1282, 0.8696], ["H", "4e", 0.2664, 0.0742, 0.767], ["H", "4e", 0.2981, 0.1966, 0.3918], ["H", "4e", 0.3983, 0.581, 0.4081], ["S", "4e", 0.438, 0.0891, 0.642]], "relaxed_in": "r²SCAN+rVV10", "before_relaxation": {"source": "a measured one from the Crystallography Open Database", "space_group": "P2_1/c", "cell": {"a": 15.173, "b": 5.732, "c": 10.984, "beta": 108.22}, "sites": [["Si", "4e", 0.1793, 0.0644, 0.1985], ["C", "4e", 0.1015, 0.2245, 0.0583], ["C", "4e", 0.1124, 0.6375, 0.7687], ["C", "4e", 0.2488, 0.2262, 0.8191], ["C", "4e", 0.2613, 0.6069, 0.6418], ["C", "4e", 0.3194, 0.7047, 0.6064], ["C", "4e", 0.3888, 0.682, 0.0654], ["C", "4e", 0.4231, 0.7423, 0.4668], ["C", "4e", 0.4918, 0.5909, 0.9566], ["H", "4e", 0.0508, 0.2033, 0.5823], ["H", "4e", 0.0632, 0.5507, 0.7892], ["H", "4e", 0.0759, 0.1152, 0.9874], ["H", "4e", 0.0847, 0.7391, 0.2068], ["H", "4e", 0.137, 0.1542, 0.5314], ["H", "4e", 0.154, 0.7073, 0.8471], ["H", "4e", 0.2077, 0.1386, 0.8559], ["H", "4e", 0.2806, 0.1178, 0.778], ["H", "4e", 0.2947, 0.1884, 0.3873], ["H", "4e", 0.4044, 0.606, 0.416], ["S", "4e", 0.4402, 0.0723, 0.6422]]}}, "values": {"formation_energy_eV_per_atom": -0.005, "energy_above_hull_meV_per_atom": 228, "cohesive_energy_eV_per_atom": 4.65, "band_gap_eV": 2.42, "gap_is_direct": false, "least_direct_gap_eV": 2.43, "density_g_per_cm3": 1.31, "volume_Å3_per_atom": 10.56, "magnetic_order": "none", "covalent_groups_of_non_metals_per_formula_unit": {"C16H20S2Si2": 1}, "dimensions_of_bonding": 0, "is_polar": false, "nearest_neighbours_Å": {"C–H": 1.08, "C–C": 1.22, "C–S": 1.72, "Si–C": 1.83}, "neighbours": {"Si": "4 C (1 at 1.83, 1 at 1.86 and 2 at 1.87 Å) [SiC₄ tetrahedron]", "C1, C2 and C3": "3 H at 1.09 Å and 1 Si at 1.86 to 1.87 Å", "C4": "1 C at 1.22 Å and 1 Si at 1.83 Å (C–C–Si 174°)", "C5": "2 C at 1.22 and 1.39 Å (180° apart)", "C6 and C8": "2 C at 1.38 to 1.40 Å (114 to 128° apart) and 1 S at 1.72 to 1.76 Å", "C7": "1 H at 1.08 Å and 2 C at 1.38 and 1.40 Å (C–C–C 111°)", "H1, H2, H3, H4, H5, H6, H7, H8, H9 and H10": "1 C at 1.08 to 1.09 Å", "S": "2 C at 1.72 and 1.76 Å (91° apart)"}, "lowest_mixture_of_other_formulas": [{"formula": "CH4", "space_group": "I-43m", "share_of_atoms": 0.625, "formation_energy_eV_per_atom": -0.258, "structure_is_from": "the Materials Project"}, {"formula": "C", "share_of_atoms": 0.25}, {"formula": "SiS2", "space_group": "P2_1/c", "share_of_atoms": 0.075, "formation_energy_eV_per_atom": -0.753, "structure_is_from": "the Materials Project"}, {"formula": "SiC", "space_group": "P6_3mc", "share_of_atoms": 0.05, "formation_energy_eV_per_atom": -0.324, "structure_is_from": "the Materials Project"}], "energy_above_that_mixture_meV_per_atom": 228}, "measured": ["Measured at 170 K: a = 15.173 Å, b = 5.732 Å, c = 10.984 Å and β = 108.22° (Khan et al., Acta Crystallographica E, 2004; COD 2203948). The relaxed volume is 6.9% smaller. In the measured cell, the relaxed fractional coordinates put every atom but H within 0.16 Å of its measured place, and every H within 0.33 Å. A measured place of H is often rough, above all where it was found with X-rays, which hardly see H and put it too near the atom that it is bonded to."], "notes_on_the_results": {"notes": ["DFT reaches this structure both by itself and after a learned potential has taken the relaxation's first steps. No distortion of lower symmetry was looked for, except any that an order of spins or orbitals brings, so the crystal may be unstable against one.", "Its volume ends 7% smaller than in the measured structure from which it began. The calculation leaves out thermal and zero-point expansion.", "The strongest bonds, judged by their lengths, form separate Si₂C₁₆H₂₀S₂ groups, and the shortest contact between those is H–H at 2.26 Å. Between atoms other than H it is C–C at 3.51 Å.", "The formation energy is relative to diamond Si, graphite, H₂ molecules and orthorhombic S₈.", "The SiS₂ in the mixture lies 7 meV per atom below a measured form, which is in space group Ibam (COD 1010272).", "No moments survive from a start with parallel spins.", "The band gap is indirect, from a point near k = (0.5, 0.25, 0) to Γ. The least direct gap lies at Γ. Here k is in the reciprocal axes of the conventional cell."]}, "run_times": {"relaxation_and_ground_state": ["The learned potential PET-MAD, first guess at the structure, which DFT may not use (80 atoms): 51 s on 4 vCPUs (AMD EPYC).", "r²SCAN+rVV10 single point, 2 runs (80 atoms, 12 k-points, spin-polarised): 24 to 26 s each on 16 vCPUs (Intel Xeon).", "r²SCAN+rVV10 relaxation, 3 runs (80 atoms): from 30 s (48 k-points, 2 steps) to 70 s (12 k-points, 11 steps) on 16 vCPUs (Intel Xeon), summing to 2.4 min.", "r²SCAN+rVV10 single point with band energies, 2 runs (80 atoms, 18 k-points): 29 s (bands at 27 k-points) and 54 s (bands at 49 k-points) on 16 vCPUs (Intel Xeon).", "Together these used 77 vCPU-minutes."]}}